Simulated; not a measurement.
{"formula": "ZrPO4", "space_group": "Cm", "property": "spin–orbit splittings at the band edges", "method": {"name": "r²SCAN with spin–orbit coupling", "program": "dft", "known_error": "In our tests on 11 semiconductors with no atom heavier than tellurium, r²SCAN's split-off energies were typically 5% under the measured ones (in Carrier and Wei, arXiv:cond-mat/0403409), while its gaps are usually too narrow, and its spin splittings have had only one test against measurement (Sakano et al., arXiv:1205.3005)."}, "notes": ["The bands, and so the gap, were made self-consistent with spin–orbit coupling, with no atom moved.", "Coordinates of k are in the reciprocal axes of the conventional cell.", "The remaining notes are on the crystal's structure and ground state.", "The gap in r²SCAN is typically 20 to 30% too narrow, by our tests."], "structure": {"cell": {"a": 8.565, "b": 6.599, "c": 6.185, "beta": 109.15}, "sites": [["Zr", "2a", 0, 0, 0], ["Zr", "2a", 0.4733, 0, 0.2311], ["P", "2a", 0.5508, 0, 0.7903], ["P", "2a", 0.9175, 0, 0.429], ["O", "2a", 0.0234, 0, 0.6782], ["O", "2a", 0.239, 0, 0.1656], ["O", "2a", 0.7348, 0, 0.3938], ["O", "2a", 0.7423, 0, 0.8785], ["O", "4b", -0.0001, 0.3249, 0.943], ["O", "4b", 0.4681, 0.3206, 0.3028]], "relaxed_in": "r²SCAN", "starting_structure": "a calculated one from the Alexandria database"}, "values": {"r²SCAN_gap_without_the_coupling_eV": 3.81, "r²SCAN_gap_with_the_coupling_eV": 3.81, "valence_top_at": "near k = (0, 0.39, 0.5)", "conduction_bottom_at": "near k = (0.48, 0.51, −0.5)", "valence_spin_splitting_meV": 1, "conduction_spin_splitting_meV": 3, "conduction_spin_splitting_coefficient_α_eV_Å": 0.08}, "ground_state": {"method": "r²SCAN", "program": "dft", "energy_above_hull_meV_per_atom": 101, "magnetic_order": "none"}, "notes_on_the_results": {"notes": ["Without the coupling, neither edge is a threefold level that lies clear of the other bands, so no split-off energy is given.", "Spins at the valence edge: the band's two branches lie 1.4 meV apart. The edge is a valley away from the k-points at which time reversal makes them meet, so it has no linear coefficient.", "Spins at the conduction edge: the band's two branches lie 2.7 meV apart. The edge lies 0.017 Å⁻¹ from the zone-boundary point k = (0.5, 0.5, −0.5), where time reversal makes them meet, and under 1 meV lower than the band there. Near that point they part by 2αk, with a linear coefficient α of 0.08 eV Å roughly along [3 −1 1], under 0.05 roughly along [0 0 1], and next to nothing at right angles to both. The spins keep mostly to one axis, roughly along [2 −3 2]. Their component along it makes up 90% of their squared length, with each direction of k weighted by its splitting squared. The points that are equivalent to it, or nearly, have other axes, and over them all the share is 53%. Rashba's pattern makes up 21% of the spins' squared length, with the same weights."]}, "run_times": {"this_property": ["r²SCAN+SOC single point with band energies (12 atoms, 60 k-points, with a search for the band edges over many further k-points): 25 s on 16 vCPUs (AMD EPYC)."]}}